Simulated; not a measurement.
{"formula": "Am2Ge2O7", "space_group": "Fd-3m", "property": "refractive index and optical absorption", "method": {"name": "r²SCAN by independent particles, moved to HSE06's gap, without excitons, local fields, phonons or spin–orbit coupling", "program": "dft", "known_error": "We have no test on magnets, and in our tests on 54 other crystals with direct gaps over 1.2 eV, it missed the refractive index measured below the gap by 3% on average."}, "notes": ["Spin–orbit coupling, which is left out, splits a partly filled f shell, and may change the gap and this spectrum markedly.", "The onsets share the error of HSE06's gap. We have no test on such magnets, and in our tests on four magnetic dioxides of actinides HSE06 missed the measured gap by 0.3 eV on average.", "The remaining notes are on the crystal's structure and ground state.", "Nearly all the compounds of Am from which the hull is built are copies of like elements' compounds, so a missing competing phase is likelier than usual.", "A partly filled 5f shell has several states in r²SCAN, and a calculation can end in one that is up to 0.1 eV per atom above the lowest, with another gap and another ranking of the magnetic orders. In our tests against measurement, r²SCAN bound trivalent americium too weakly, by about 0.8 eV for each Am atom, and tetravalent by 0.4. So it can make americium divalent where it really isn't.", "The ground state's moments on americium are the spins alone, without the orbital moments that spin–orbit coupling brings. In trivalent americium, the usual kind, the orbital moment cancels the spin, so americium may really have no moment.", "r²SCAN puts the filled 5f levels of americium too high and the empty ones too low, so the real gap may be much wider than r²SCAN's, as it was by 1.5 to 2 eV in our tests of three dioxides.", "The ground state's two gaps alone don't show whether spin–orbit coupling has inverted the bands.", "With spin–orbit coupling a gap in r²SCAN is usually too narrow, unless the bands are inverted, so it needn't be nearer the real one than the gap without.", "r²SCAN can choose the wrong magnetic order, or give one to a crystal that really has none."], "caution": "Some of these results are doubtful; see the notes after them.", "values": {"refractive_index_at_long_wavelengths": 2.28, "electronic_permittivity": 5.22, "refractive_index_at_589_nm": 2.8, "abbe_number": null, "onset_of_direct_absorption_at_1_per_μm_eV": 2.07, "onset_above_band_gap_eV": 0.0, "onset_of_direct_absorption_at_10_per_μm_eV": 2.35, "direct_absorption_at_589_nm_per_μm": 2.4, "efficiency_of_an_ideal_solar_cell_0.5_μm_thick_by_direct_absorption_percent": 20.9}, "structure": {"origin_choice": 2, "cell": {"a": 10.105}, "sites": [["Am", "16c", 0, 0, 0], ["Ge", "16d", 0.5, 0.5, 0.5], ["O", "8a", 0.125, 0.125, 0.125], ["O", "48f", 0.4267, 0.125, 0.125]], "relaxed_in": "r²SCAN", "starting_structure": "a guess, made by putting other elements into another crystal's structure, with its cell estimated from like compounds, by learned potentials and a fit to DFT's volumes"}, "ground_state": {"method": "r²SCAN", "program": "dft", "energy_above_hull_meV_per_atom": 0, "magnetic_order": "ferromagnetic"}, "notes_on_the_results": {"notes": ["Every transition is moved up by 1.67 eV, which makes the least direct gap 2.07 eV, as in HSE06. That is also its band gap.", "The transition across r²SCAN's least direct gap, at L, is weak: its Kane energy 2|p|²/m is 0.01 eV, as a mean over polarisations. That is summed over the 2 transitions within about 0.03 eV of the lowest. No transition at that point up to 3.0 eV higher has a mean Kane energy of 1 eV.", "Up to 9 eV, the mean ε₂, smoothed by 0.1 eV, has peaks of 6.5 at 2.5 eV, 3.2 at 3.1 eV, 1.3 at 4.7 eV and 3.0 at 6.3 eV.", "Light of 589 nm lies above the direct gap, so the index there is the real part of a complex one, which we haven't tested and which can change fast with the wavelength. The index doesn't rise from 656 nm to 486, where it is 2.55 and 1.30, so it has no Abbe number.", "Sunlight (AM1.5G) offers 13.1 mA/cm² above the band gap of 2.07 eV, of which a film 500 nm thick on a mirror, with no reflection at its front, absorbs 12.8. With only the radiative loss of a perfect absorber with that gap, a film's efficiency would be 20.9%. That is as uncertain as the absorption near the edge.", "The shift exceeds the gap that it corrects, so the strength of the absorption near the edge is uncertain. Where that absorption is strong, the index is uncertain too, even at long wavelengths. In a magnet one shift for all transitions is crude, and those within an ion's own shell, which colour many such crystals, are missing. With Am, spin–orbit coupling could lower the edge by anything from almost nothing to about 1.2 eV, and no value from this spectrum is corrected for that. If p, d or f levels of Am form a band edge, spin–orbit coupling mixes them, which can brighten a weak or forbidden transition, though not one that parity forbids. r²SCAN misplaces the f levels of Am, so the transitions from or to them are unreliable."]}, "run_times": {"this_property": ["HSE06 single point with band energies, 2 runs (22 atoms, 3×3×3 k-mesh, bands at 5 k-points, spin-polarised): 2.4 to 2.6 min each on 16 vCPUs (Intel Xeon).", "PBEsol+U single point, 2 runs (22 atoms, 2×2×2 k-mesh, spin-polarised): 12 to 15 s each on 4 vCPUs (Intel Xeon).", "PBEsol+U search for the lowest filling of the orbitals (22 atoms, 2×2×2 k-mesh, spin-polarised, light settings): 13 s on 4 vCPUs (Intel Xeon).", "r²SCAN single point with independent-particle optics (22 atoms, 6×6×6 k-mesh, 108 empty bands, k·p interpolation between the k-points, spin-polarised): 19 min on 4 vCPUs (Intel Xeon).", "r²SCAN single point with independent-particle optics (22 atoms, 6×6×6 k-mesh, 1 k-point for the optics, 74 empty bands, spin-polarised): 27 s on 16 vCPUs (Intel Xeon).", "Together these used 2.8 vCPU-hours."]}}